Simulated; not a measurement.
{"defect": "a vacancy of O", "passivant": "S", "place": "0.3 Å into the amorphous SiO₂ from interface 1, amorphous InGaZnO₄ under amorphous SiO₂", "stack": "amorphous SiO₂ on amorphous InGaZnO₄", "series": ["the passivants of one O vacancy (at O207, a vacancy of O) in a stack of amorphous SiO₂ on amorphous InGaZnO₄, by the passivant", "S at the O vacancy of amorphous SiO₂ in a stack of amorphous SiO₂ on amorphous InGaZnO₄, by its depth at interface 1, amorphous InGaZnO₄ under amorphous SiO₂"], "model": "The clean cell has 245 atoms and is 11.0 × 11.0 Å in the plane. It repeats 14 Å of amorphous InGaZnO₄ and 12 Å of amorphous SiO₂, with no vacuum. The periodic stack has 14 Å of amorphous InGaZnO₄ and 12 Å of amorphous SiO₂, with two abrupt interfaces and no hydrogen. Both glasses were melted and quenched together, with walls to keep their cations from mixing, on the learned potential NEP89, and then annealed on the learned potential PET-MAD, while a restraint kept the layers from polarising along the normal. This one was chosen from 8 that r²SCAN relaxed, by their energies, gaps, built-in fields and odd coordinations. r²SCAN aged it by keeping whichever of 644 local disturbances lowered it, and relaxed its atoms and its period at a fixed area. The disorder of so small a cell leaves a built-in field of about 0.6 V/nm in the amorphous SiO₂, in r²SCAN. It is one model of many possible local structures.", "method": "Plane-wave PAW DFT in our DFT code, with waves that fade out about a cutoff of 510 eV and end at 561, the one k-point (¼, ¼, ¼) and 0.01 eV of Gaussian smearing. The meta-GGA r²SCAN and the screened hybrid HSE06 each relaxed all the atoms, at a fixed lattice. The learned potential PET-MAD, which knows no charge, relaxed 90 starts of the bare defect and 48 with the passivant, and proposed their forms. Rough neutral single points, and then the relaxed states' orbitals, suggested which charges could be stable with the Fermi level between about -0.4 and 4.2 eV on HSE06's scale below. No charge past ±4 was tried, nor past ±2 in a cell that differs from the clean one only by an O atom or an added H. This case is an exception, as its search went on to +6. r²SCAN relaxed the likeliest forms, and any that were built by rule, with the charge +2, +1 or 0 when bare and +4, +3, +2, +1 or 0 with the passivant. In each charge that the bare defect or the passivated one held, it also relaxed any new form among the lowest two that another learned potential found from those forms and 32 or more distortions. For the bare and the passivated defect that search had two rounds, whose starts and forms are counted together, repeats included. The second had more and other distortions, and handed up to twice as many forms to r²SCAN. HSE06 relaxed the lowest of them, and further starts. Each charge's lowest state was then solved again with a free spin and a search for lower electronic states. A charge counts only if it stays at the defect, and its periodic images are removed by this study's own solution of Komsa and Pasquarello's model for layered dielectrics. The single points are only of the charges that HSE06 holds. So small a cell can't show a shallow level. A layer's band edges are calculated apart, in the same functional on a k-mesh, and lined up by the potential at its inner atoms. They are the bulk material's, and lack a thin layer's confinement, though a monolayer's are those of the lone sheet. A crystal's have r²SCAN's shift from spin–orbit coupling, which nothing else has, and a glass's lie in the tails of its bands. No energy has vibrations or temperature.", "known_errors": "Against 10 measured activation energies of H₂'s reaction with dangling bonds and of the H's loss, with zero-point terms, HSE06 was 0.35 eV off on average (16% of their size). That missed our marks, but beat predicting no change between like cases. The others' mean misses were: HISS 0.36 eV (17%), r²SCAN 0.39 eV (18%). At the Si and Ge of a channel, its barriers counted from H₂ in the gas were on average 0.33 eV too low (21%), and its energies to free an H atom 0.48 eV too high (18%). Some of the measured barriers count from H₂ dissolved in the oxide, which could move that first error by 0.1 eV (6%) either way. Those are all in Si, SiGe, SiC or SiO₂, and no other material's, passivant's or step's energy was checked. r²SCAN's anharmonic X–H stretches were on average 2.6% from 12 measured ones, some of them on free surfaces. That failed our check, as it did no better between like cases than predicting no change. Against 10 measured levels of dangling bonds at Si and SiC under SiO₂, HSE06 was 0.58 eV off on average (28% of the gap). That failed our check, as it did no better between like cases than predicting no change. On Si its +1/0 levels were on average 0.31 eV too low (28%), and its 0/−1 levels 0.13 eV too high (12%). On SiC those of a C adatom over a second-layer C, which may not be the measured centre, were 2.01 eV too high (62%). Against 46 measured levels of main-group defects in bulk crystals, placed in the middle of such stacks' channels, HSE06 gave a value for 43, and was 0.13 eV off on average (7% of the gap). That missed our marks, but beat predicting no change between like cases. Against 24 measured levels of transition metals placed likewise, HSE06 was 0.18 eV off on average (13% of the gap). That passed our check. Against 9 measured levels in insulators, which are less surely assigned, HSE06 gave a value for 7, and was 0.54 eV off on average (8% of the insulator's calculated gap), mostly too low. That missed our marks, but beat predicting no change between like cases. Against 36 measured valence offsets at insulators, HSE06 was 0.73 eV off on average (36% of their size), mostly too low. That missed our marks, but beat predicting no change between like cases. HSE06's isotropic hyperfine couplings were a median of 22% from 9 measured ones. That missed our marks, but beat predicting no change between like cases. This stack's HSE06 barrier for holes from amorphous InGaZnO₄ into amorphous SiO₂, as a mean over its interfaces, is 0.81 eV (51%) under one laboratory's measurement. A 4×4 k-mesh moved r²SCAN's formation energies of seven defects by up to 0.03 eV (about 1%) in a stack on Si that is 12 Å wide, and a Si vacancy's by 0.18 eV (about 5%) in one of 11 Å. The search for forms had one round unless the method says two, and it can miss a lower one, above all in a glass. After one round, a harder search put some charge over 0.1 eV lower in r²SCAN in 18 of 70 random defects, by 0.55 eV on average (19% of those formation energies) and up to 1.3. After two, a third round did so in 8 of 50 others, by 0.47 eV on average (23% of those formation energies) and up to 1.0. A state with fewer than two unpaired electrons had our DFT code's light search for lower electronic states, and its standard one lowered none of 180 such states. In 139 defects, VASP's r²SCAN levels on the same structures differed by 0.02 eV on average (0.8% of the first layer's HSE06 gap). In 73 cases drawn at random, a wider search from another seed found a passivated form over 0.1 eV lower in r²SCAN for 21, by up to 3.44 eV (74% of its binding energy). In 69 cases, VASP's r²SCAN binding energy on the same structures differed by 0.03 eV on average (0.5%).", "notes": ["In HSE06's charge +6 the passivant has left the vacancy's neighbours, and bonds only to O131, O223 and O112. That charge's energies and levels are those of the open vacancy with the passivant beside it.", "In HSE06's charge +5 the passivant has left the vacancy's neighbours, and bonds only to O223 and O131. That charge's energies and levels are those of the open vacancy with the passivant beside it.", "In HSE06's charge +4 the passivant has left the vacancy's neighbours, and bonds only to O223 and O131. That charge's energies and levels are those of the open vacancy with the passivant beside it.", "At a level outside the gap of amorphous InGaZnO₄, one of the two charges would in time give its carrier to those bands. It stays at the defect here, since this thin cell's gap is wider or its own atoms hold it.", "Bare: In r²SCAN charge +2 lies 1.06 eV lower, by its relaxation alone, once the defect has moved to a site nearby, which isn't counted here.", "Bare: The defect may have further levels in its own layer's wider gap, since a charge whose orbital lies in the bands of amorphous InGaZnO₄ can't be kept on it here.", "With the passivant: In HSE06 these atoms have left their sites in the clean stack, by up to 1.8 Å: in charge +6, +5 and +4, In28 and O223; in charge +3, S246 and In28; in charge +2, S246. The energies and levels of such a charge include that rearrangement.", "With the passivant: In charge +2 the atoms ended in different forms in HSE06 and r²SCAN, so part of their difference is one of structure.", "With the passivant: In HSE06's charge +6, +5 and +4 the stack has rebonded well beyond the defect, and an atom over 5 Å away has moved by over 1 Å. Its energy and levels include that rearrangement.", "With the passivant: In HSE06 the far atoms' potential fits the model of charge +6 and +5 poorly, so its correction is less sure.", "With the passivant: The defect may have further levels in its own layer's wider gap, since a charge whose orbital lies in the bands of amorphous InGaZnO₄ can't be kept on it here.", "With the passivant: In charge +6 it lies 2.3 Å into the amorphous SiO₂ from interface 1, amorphous InGaZnO₄ under amorphous SiO₂.", "With the passivant: In charge +5 it lies 1.9 Å into the amorphous SiO₂ from interface 1, amorphous InGaZnO₄ under amorphous SiO₂.", "With the passivant: In charge +4 it lies 1.8 Å into the amorphous SiO₂ from interface 1, amorphous InGaZnO₄ under amorphous SiO₂.", "With the passivant: In charge +3 it lies 1.8 Å into the amorphous SiO₂ from interface 1, amorphous InGaZnO₄ under amorphous SiO₂.", "With the passivant: In charge +2 it lies 1.5 Å into the amorphous SiO₂ from interface 1, amorphous InGaZnO₄ under amorphous SiO₂."], "conventions": "Edges, levels and orbitals count from each functional's own valence edge of amorphous InGaZnO₄, where that layer comes nearest to the bare defect. A built-in field makes that edge vary with depth, which moves any energy that changes the charge. A binding energy is what it takes to remove the passivant, and a reaction energy is negative where passivation gives energy off. A solid element has its r²SCAN structure, a dense k-mesh, and no spin unless it's Cr, Mn, Fe, Co or Ni. An energy at an edge or at mid-gap has the Fermi level there in amorphous InGaZnO₄, and each defect in its lowest held charge. Atoms keep their numbers in the clean stack, added ones follow those, and z runs across the layers. Each near atom is at its periodic image nearest the defect, so a bond may cross the cell's edge. An IAO charge is an atom's charge in our DFT code's intrinsic atomic orbitals.", "band_edges_eV": {"HSE06": {"amorphous InGaZnO₄": {"valence": 0.0, "conduction": 2.62}, "amorphous SiO₂": {"valence": -0.4, "conduction": 7.07}}, "HISS": {"amorphous InGaZnO₄": {"valence": 0.0, "conduction": 3.55}, "amorphous SiO₂": {"valence": -0.53, "conduction": 8.01}}, "TASK": {"amorphous InGaZnO₄": {"valence": 0.0, "conduction": 2.47}, "amorphous SiO₂": {"valence": -0.6, "conduction": 7.9}}, "r²SCAN": {"amorphous InGaZnO₄": {"valence": 0.0, "conduction": 1.51}, "amorphous SiO₂": {"conduction": 5.95}}}, "binding_energy_eV": {"against a free S atom": {"with both in charge +2": {"HSE06": 2.03, "HISS": 1.98, "r²SCAN": 2.33}, "with both in charge +1": {"HSE06": 2.7, "HISS": 2.56, "r²SCAN": 3.18}, "with both in charge 0": {"HSE06": 4.15, "HISS": 4.3, "r²SCAN": 4.37}, "at the valence edge": {"r²SCAN": 2.33}, "at mid-gap": {"HSE06": 2.03, "HISS": 1.98, "r²SCAN": 2.52}, "at the conduction edge": {"HSE06": 4.01, "HISS": 4.3, "r²SCAN": 4.03}}}, "reaction_energy_at_mid-gap_eV": {"exchanging atoms with orthorhombic S₈": {"HSE06": 0.81, "HISS": 0.72}, "from H₂S, giving off H₂": {"HSE06": 1.24, "HISS": 1.21}}, "effect on the gap of amorphous InGaZnO₄": {"bare, it has the charge +2 across the gap, as a fixed charge or an ionised donor; with the passivant, it has a deep level in the gap, but in charge +5 and +4 the passivant has left the vacancy, though the search didn't reach charge +7, which may be lower": ["HSE06"], "bare, it has a deep level in the gap; with the passivant, it has a deep level in the gap, but in charge +6, +5 and +4 the passivant has left the vacancy, though the search didn't reach charge +7, which may be lower": ["HISS"], "bare, it has a deep level in the gap; with the passivant, it has a deep level in the gap, but in charge +4 the passivant has left the vacancy, though the search didn't reach charge +7, which may be lower": ["TASK"], "bare, it has the charge +2 across the gap, as a fixed charge or an ionised donor; with the passivant, it has a deep level in the gap, though the search didn't reach charge +7, which may be lower": ["r²SCAN"]}, "lowest_held_charges_as_the_Fermi_level_rises_through_that_gap": {"bare": {"HSE06": ["+2"], "HISS": ["+2", "0"], "TASK": ["+2", "0"], "r²SCAN": ["+2"]}, "passivated": {"HISS": ["+6", "+5", "+4", "+2", "0"], "TASK": ["+4", "+2", "0"], "r²SCAN": ["+2", "0"]}}, "charge_transition_levels_eV": {"bare": {"+2/+1, which are never the lowest together in HSE06": {"HSE06": 2.99, "HISS": 3.62, "TASK": 2.24, "r²SCAN": 1.89}, "+2/0": {"HSE06": 2.69, "HISS": 3.32, "TASK": 1.91, "r²SCAN": 1.68}, "+1/0, which are never the lowest together in HSE06": {"HSE06": 2.39, "HISS": 3.02, "TASK": 1.57, "r²SCAN": 1.47}}, "passivated": {"+4/+3, which are never the lowest together in HSE06": {"HSE06": 2.36, "HISS": 2.91, "TASK": 1.15}, "+4/+2": {"HSE06": 1.2, "HISS": 1.68, "TASK": 0.16}, "+3/+2, which are never the lowest together in HSE06": {"HSE06": 0.03, "HISS": 0.46, "TASK": -0.82}, "+2/+1, which are never the lowest together in HSE06": {"HSE06": 2.32, "HISS": 3.04, "TASK": 1.02, "r²SCAN": 1.04}, "+2/0": {"HSE06": 1.63, "HISS": 2.16, "TASK": 0.51, "r²SCAN": 0.66}, "+1/0, which are never the lowest together in HSE06": {"HSE06": 0.94, "HISS": 1.28, "TASK": 0.0}}}, "agreement_of_the_functionals": {"spread_of_the_binding_energy_at_mid-gap": "0.54 eV, or 27% of HSE06's binding energy", "all_give_the_reaction_with_the_elements_one_sign": true}, "bare_at_mid-gap_in_HSE06": [{"charge": "+2", "net_spin_moment_mu_B": 0, "atoms": [{"atom": "Si151", "bonds_angstrom": {"O184": 1.547, "O244": 1.551, "O230": 1.57}, "bond_angles_degrees": [114.9, 120.4, 124.0], "iao_charge": 1.82, "iao_charge_in_the_clean_stack": 1.76}, {"atom": "Zn53", "bonds_angstrom": {"O83": 1.908, "O243": 1.942, "O85": 1.995, "O196": 2.023}, "bond_angles_degrees": [79.5, 85.9, 109.1, 112.4, 126.9, 143.0], "iao_charge": 1.53, "iao_charge_in_the_clean_stack": 1.53}, {"atom": "In28", "bonds_angstrom": {"O131": 1.981, "O196": 2.074, "O223": 2.173, "O127": 2.199, "O136": 2.221}, "iao_charge": 1.29, "iao_charge_in_the_clean_stack": 1.3}, {"atom": "In25", "bonds_angstrom": {"O83": 2.005, "O202": 2.092, "O123": 2.096, "O188": 2.132, "O203": 2.169}, "iao_charge": 1.25, "iao_charge_in_the_clean_stack": 1.19}, {"atom": "O184", "bonds_angstrom": {"Si151": 1.547, "Zn52": 1.99}, "bond_angles_degrees": [118.2], "iao_charge": -0.98, "iao_charge_in_the_clean_stack": -1.01}, {"atom": "In26", "bonds_angstrom": {"O226": 2.003, "O220": 2.021, "O136": 2.099, "O79": 2.127, "O234": 2.484}, "iao_charge": 1.24, "iao_charge_in_the_clean_stack": 1.23}, {"atom": "O196", "bonds_angstrom": {"Ga18": 1.866, "Zn53": 2.023, "In28": 2.074}, "bond_angles_degrees": [94.5, 109.3, 139.7], "iao_charge": -0.95, "iao_charge_in_the_clean_stack": -0.86}], "distances_across_the_defect_angstrom": {"Zn53–In28": 3.34, "Si151–Zn53": 3.67, "Si151–In28": 4.81}, "new_bonds_angstrom": {"In26–O234": 2.48, "In28–O127": 2.2, "Zn53–O196": 2.02}, "broken_bonds_angstrom": {"In25–O184": 2.98, "In26–O196": 3.21}, "largest_move_of_a_host_atom_angstrom": {"within 5 Å": 0.93, "beyond": 0.34}, "included_correction_for_periodic_images_eV": 0.3}], "passivated_in_HSE06": [{"charge": "+6", "net_spin_moment_mu_B": 0, "atoms": [{"atom": "S246", "bonds_angstrom": {"O131": 1.497, "O223": 1.506, "O112": 1.687}, "bond_angles_degrees": [103.1, 104.2, 104.4], "iao_charge": 1.71}, {"atom": "Ga5", "bonds_angstrom": {"O221": 1.871, "O69": 1.919, "O224": 1.932, "O72": 1.969, "O89": 2.201}, "iao_charge": 1.1, "iao_charge_in_the_clean_stack": 1.07}, {"atom": "O203", "bonds_angstrom": {"Ga9": 1.884, "Zn49": 1.925, "In25": 2.126}, "bond_angles_degrees": [86.4, 114.5, 155.0], "iao_charge": -0.98, "iao_charge_in_the_clean_stack": -0.91}, {"atom": "Ga11", "bonds_angstrom": {"O61": 1.8, "O205": 1.834, "O65": 1.871, "O178": 1.878}, "bond_angles_degrees": [84.1, 104.2, 106.6, 106.9, 124.1, 131.8], "iao_charge": 1.09, "iao_charge_in_the_clean_stack": 1.05}, {"atom": "O176", "bonds_angstrom": {"Si147": 1.601, "Zn41": 2.1, "In30": 2.189}, "bond_angles_degrees": [105.0, 124.7, 127.6], "iao_charge": -0.96, "iao_charge_in_the_clean_stack": -0.86}, {"atom": "In22", "bonds_angstrom": {"O209": 2.067, "O65": 2.07, "O212": 2.183, "O220": 2.222, "O66": 2.45}, "iao_charge": 1.28, "iao_charge_in_the_clean_stack": 1.28}, {"atom": "O241", "bonds_angstrom": {"Si169": 1.617, "Ga1": 1.981}, "bond_angles_degrees": [122.2], "iao_charge": -0.87, "iao_charge_in_the_clean_stack": -0.86}, {"atom": "In25", "bonds_angstrom": {"O188": 2.051, "O123": 2.087, "O83": 2.108, "O203": 2.126, "O202": 2.156}, "iao_charge": 1.23, "iao_charge_in_the_clean_stack": 1.19}], "new_bonds_angstrom": {"Ga5–O89": 2.2, "In26–O234": 2.46, "In28–O127": 2.03, "In28–O212": 2.09, "In29–O211": 2.19, "In30–O61": 2.15, "Zn41–O176": 2.1, "Zn53–O123": 2.14, "Zn54–O108": 2.11, "O112–S246": 1.69, "O131–S246": 1.5, "O223–S246": 1.51}, "broken_bonds_angstrom": {"Ga5–O203": 2.89, "Ga11–O176": 3.32, "In22–O241": 2.74, "In25–O184": 2.72, "In28–O131": 3.11, "In28–O223": 3.8, "In29–O119": 3.91, "In29–O122": 3.27, "In30–O127": 3.8, "Zn41–O223": 3.4, "Zn54–O61": 4.07, "Zn59–O117": 2.46}, "largest_move_of_a_host_atom_angstrom": {"within 5 Å": 1.64, "beyond": 1.24}, "localised_orbitals": [{"eV": 2.86, "spin": "both", "filling": 0.0, "share_on_the_near_atoms": 0.44, "largest_shares": {"S246": 0.22, "O112": 0.07, "In28": 0.07, "O131": 0.04}}], "included_correction_for_periodic_images_eV": 2.98}, {"charge": "+5", "net_spin_moment_mu_B": 1, "atoms": [{"atom": "S246", "bonds_angstrom": {"O223": 1.517, "O131": 1.553}, "bond_angles_degrees": [106.2], "iao_charge": 1.29}, {"atom": "Ga5", "bonds_angstrom": {"O221": 1.856, "O224": 1.893, "O72": 1.909, "O69": 1.924}, "bond_angles_degrees": [89.1, 99.9, 107.2, 112.8, 113.3, 127.3], "iao_charge": 1.1, "iao_charge_in_the_clean_stack": 1.07}, {"atom": "O203", "bonds_angstrom": {"Ga9": 1.893, "Zn49": 1.927, "In25": 2.143}, "bond_angles_degrees": [86.4, 114.2, 149.5], "iao_charge": -0.97, "iao_charge_in_the_clean_stack": -0.91}, {"atom": "Ga11", "bonds_angstrom": {"O61": 1.8, "O205": 1.841, "O65": 1.86, "O178": 1.875}, "bond_angles_degrees": [84.1, 103.9, 104.3, 107.4, 125.5, 133.0], "iao_charge": 1.09, "iao_charge_in_the_clean_stack": 1.05}, {"atom": "O176", "bonds_angstrom": {"Si147": 1.613, "Zn41": 2.091, "In30": 2.157}, "bond_angles_degrees": [104.4, 126.0, 128.6], "iao_charge": -0.97, "iao_charge_in_the_clean_stack": -0.86}, {"atom": "In25", "bonds_angstrom": {"O188": 2.057, "O123": 2.086, "O83": 2.106, "O203": 2.143, "O202": 2.144}, "iao_charge": 1.23, "iao_charge_in_the_clean_stack": 1.19}, {"atom": "O184", "bonds_angstrom": {"Si151": 1.536, "Zn52": 1.988}, "bond_angles_degrees": [126.7], "iao_charge": -0.97, "iao_charge_in_the_clean_stack": -1.01}, {"atom": "In28", "bonds_angstrom": {"O127": 2.035, "O196": 2.065, "O212": 2.1, "O136": 2.189, "O131": 2.44}, "iao_charge": 1.27, "iao_charge_in_the_clean_stack": 1.3}], "new_bonds_angstrom": {"In26–O234": 2.45, "In28–O127": 2.03, "In28–O212": 2.1, "In29–O211": 2.18, "In30–O61": 2.19, "Zn41–O176": 2.09, "Zn53–O123": 2.17, "Zn54–O108": 2.11, "O131–S246": 1.55, "O223–S246": 1.52}, "broken_bonds_angstrom": {"Ga5–O203": 2.67, "Ga11–O176": 3.29, "In25–O184": 2.68, "In28–O223": 3.45, "In29–O119": 3.92, "In29–O122": 3.34, "In30–O127": 3.79, "Zn41–O223": 3.19, "Zn54–O61": 4.09, "Zn59–O117": 2.51}, "largest_move_of_a_host_atom_angstrom": {"within 5 Å": 1.5, "beyond": 1.26}, "hirshfeld_spins": {"S246": 0.56, "O223": 0.16, "O131": 0.12}, "hyperfine_couplings_MHz": [{"atom": "S246", "isotope": "S-33", "isotropic": 41.0, "principal_values": [-40.7, -31.9, 195.7]}, {"atom": "O223", "isotope": "O-17", "isotropic": -32.4, "principal_values": [-90.6, -4.6, -1.9]}, {"atom": "O131", "isotope": "O-17", "isotropic": -17.8, "principal_values": [-57.1, 0.4, 3.4]}, {"atom": "O112", "isotope": "O-17", "isotropic": -24.6, "principal_values": [-44.9, -14.6, -14.5]}], "localised_orbitals": [{"eV": 0.82, "spin": "down", "filling": 0.0, "share_on_the_near_atoms": 0.95, "largest_shares": {"S246": 0.55, "O223": 0.15, "O131": 0.11}}], "included_correction_for_periodic_images_eV": 1.86}, {"charge": "+4", "net_spin_moment_mu_B": 0, "atoms": [{"atom": "S246", "bonds_angstrom": {"O223": 1.594, "O131": 1.62}, "bond_angles_degrees": [103.0], "iao_charge": 0.92}, {"atom": "Ga5", "bonds_angstrom": {"O221": 1.854, "O72": 1.885, "O224": 1.888, "O69": 1.933}, "bond_angles_degrees": [89.8, 102.8, 105.1, 108.9, 116.7, 126.9], "iao_charge": 1.1, "iao_charge_in_the_clean_stack": 1.07}, {"atom": "O203", "bonds_angstrom": {"Ga9": 1.901, "Zn49": 1.934, "In25": 2.189}, "bond_angles_degrees": [86.0, 113.0, 147.6], "iao_charge": -0.96, "iao_charge_in_the_clean_stack": -0.91}, {"atom": "Ga11", "bonds_angstrom": {"O61": 1.803, "O205": 1.838, "O65": 1.854, "O178": 1.881}, "bond_angles_degrees": [84.6, 102.4, 106.2, 107.8, 124.6, 132.0], "iao_charge": 1.08, "iao_charge_in_the_clean_stack": 1.05}, {"atom": "O176", "bonds_angstrom": {"Si147": 1.624, "Zn41": 2.05, "In30": 2.179}, "bond_angles_degrees": [102.8, 127.7, 127.8], "iao_charge": -0.98, "iao_charge_in_the_clean_stack": -0.86}, {"atom": "In22", "bonds_angstrom": {"O65": 2.102, "O209": 2.141, "O66": 2.158, "O212": 2.162, "O241": 2.229}, "iao_charge": 1.32, "iao_charge_in_the_clean_stack": 1.28}, {"atom": "O220", "bonds_angstrom": {"Zn50": 1.976, "In26": 2.033, "In32": 2.134}, "bond_angles_degrees": [96.4, 113.8, 138.6], "iao_charge": -0.98, "iao_charge_in_the_clean_stack": -0.93}, {"atom": "In25", "bonds_angstrom": {"O188": 2.05, "O123": 2.073, "O83": 2.124, "O202": 2.155, "O203": 2.189}, "iao_charge": 1.22, "iao_charge_in_the_clean_stack": 1.19}], "new_bonds_angstrom": {"In26–O234": 2.49, "In28–O127": 2.04, "In28–O212": 2.12, "In30–O61": 2.2, "Zn41–O176": 2.05, "Zn53–O123": 2.21, "Zn54–O108": 2.11, "O131–S246": 1.62, "O223–S246": 1.59}, "broken_bonds_angstrom": {"Ga5–O203": 2.57, "Ga11–O176": 3.43, "In22–O220": 3.24, "In25–O184": 2.63, "In28–O223": 3.31, "In30–O127": 3.78, "Zn41–O223": 3.1, "Zn54–O61": 4.07}, "largest_move_of_a_host_atom_angstrom": {"within 5 Å": 1.49, "beyond": 1.16}, "localised_orbitals": [{"eV": -1.13, "spin": "both", "filling": 1.0, "share_on_the_near_atoms": 0.8, "largest_shares": {"S246": 0.41, "O223": 0.12, "O131": 0.09}}], "included_correction_for_periodic_images_eV": 1.05}, {"charge": "+3", "net_spin_moment_mu_B": 1, "atoms": [{"atom": "S246", "bonds_angstrom": {"O131": 1.598, "Si151": 2.502}, "bond_angles_degrees": [109.3], "iao_charge": 0.5}, {"atom": "Ga5", "bonds_angstrom": {"O221": 1.852, "O224": 1.855, "O72": 1.867, "O69": 1.963}, "bond_angles_degrees": [91.8, 102.0, 103.0, 104.5, 119.8, 128.2], "iao_charge": 1.09, "iao_charge_in_the_clean_stack": 1.07}, {"atom": "O203", "bonds_angstrom": {"Ga9": 1.872, "Zn49": 1.94, "In25": 2.201}, "bond_angles_degrees": [90.0, 115.7, 144.3], "iao_charge": -0.95, "iao_charge_in_the_clean_stack": -0.91}, {"atom": "In28", "bonds_angstrom": {"O127": 2.036, "O196": 2.049, "O212": 2.096, "O136": 2.189, "O131": 2.289}, "iao_charge": 1.26, "iao_charge_in_the_clean_stack": 1.3}, {"atom": "O223", "bonds_angstrom": {"Si147": 1.646, "Zn41": 1.95, "Zn53": 2.287}, "bond_angles_degrees": [81.1, 101.4, 134.3], "iao_charge": -1.09, "iao_charge_in_the_clean_stack": -1.01}, {"atom": "In30", "bonds_angstrom": {"O107": 1.975, "O202": 2.049, "O123": 2.063, "O176": 2.065}, "bond_angles_degrees": [86.1, 104.3, 106.7, 110.7, 115.6, 130.4], "iao_charge": 1.34, "iao_charge_in_the_clean_stack": 1.3}, {"atom": "O127", "bonds_angstrom": {"Si157": 1.615, "In28": 2.036}, "bond_angles_degrees": [96.5], "iao_charge": -0.91, "iao_charge_in_the_clean_stack": -0.91}], "new_bonds_angstrom": {"In26–O234": 2.41, "In28–O127": 2.04, "In28–O212": 2.1, "Zn53–O223": 2.29, "O131–S246": 1.6, "Si151–S246": 2.5}, "broken_bonds_angstrom": {"Ga5–O203": 2.48, "In28–O223": 3.46, "In30–O127": 3.63}, "largest_move_of_a_host_atom_angstrom": {"within 5 Å": 1.44, "beyond": 0.87}, "hirshfeld_spins": {"S246": 0.64, "O131": 0.14}, "hyperfine_couplings_MHz": [{"atom": "S246", "isotope": "S-33", "isotropic": 20.5, "principal_values": [-60.4, -54.3, 176.4]}, {"atom": "O131", "isotope": "O-17", "isotropic": -19.6, "principal_values": [-69.9, 5.3, 5.9]}, {"atom": "O223", "isotope": "O-17", "isotropic": -33.3, "principal_values": [-51.1, -24.5, -24.4]}, {"atom": "O230", "isotope": "O-17", "isotropic": -28.5, "principal_values": [-45.4, -20.4, -19.8]}], "localised_orbitals": [{"eV": 0.77, "spin": "down", "filling": 0.0, "share_on_the_near_atoms": 0.95, "largest_shares": {"S246": 0.6, "O131": 0.13}}], "included_correction_for_periodic_images_eV": 0.81}, {"charge": "+2", "net_spin_moment_mu_B": 0, "atoms": [{"atom": "S246", "bonds_angstrom": {"O131": 1.687, "Si151": 2.233, "Zn53": 2.567}, "bond_angles_degrees": [85.9, 108.7, 122.8], "iao_charge": 0.11}, {"atom": "In28", "bonds_angstrom": {"O127": 2.041, "O196": 2.057, "O212": 2.116, "O131": 2.182, "O136": 2.218}, "iao_charge": 1.26, "iao_charge_in_the_clean_stack": 1.3}, {"atom": "O223", "bonds_angstrom": {"Si147": 1.619, "Zn41": 1.9}, "bond_angles_degrees": [106.2], "iao_charge": -1.11, "iao_charge_in_the_clean_stack": -1.01}, {"atom": "In30", "bonds_angstrom": {"O107": 1.969, "O202": 2.045, "O123": 2.06, "O176": 2.086}, "bond_angles_degrees": [85.9, 100.1, 106.9, 108.2, 118.8, 132.9], "iao_charge": 1.34, "iao_charge_in_the_clean_stack": 1.3}, {"atom": "O127", "bonds_angstrom": {"Si157": 1.608, "In28": 2.041}, "bond_angles_degrees": [97.1], "iao_charge": -0.91, "iao_charge_in_the_clean_stack": -0.91}], "new_bonds_angstrom": {"In26–O234": 2.41, "In28–O127": 2.04, "In28–O212": 2.12, "Zn53–S246": 2.57, "O131–S246": 1.69, "Si151–S246": 2.23}, "broken_bonds_angstrom": {"In28–O223": 3.44, "In30–O127": 3.59}, "largest_move_of_a_host_atom_angstrom": {"within 5 Å": 1.39, "beyond": 0.87}, "localised_orbitals": [{"eV": -0.6, "spin": "both", "filling": 1.0, "share_on_the_near_atoms": 0.39, "largest_shares": {"S246": 0.2, "O225": 0.04, "O223": 0.04, "O131": 0.04}}, {"eV": 4.06, "spin": "both", "filling": 0.0, "share_on_the_near_atoms": 0.69, "largest_shares": {"S246": 0.3, "O131": 0.14, "In28": 0.06}}], "included_correction_for_periodic_images_eV": 0.36, "near_atoms_angstrom": {"S246": [0.06, 0.65], "Zn53": [-0.09, 0.83, -1.76], "Si151": [-1.89, -0.34, 0.72], "O131": [1.13, -1.37, 1.03], "O243": [-0.91, 2.44], "O244": [-2.25, 1.2, 1.05], "O223": [2.17, 1.45, -1.29], "O184": [-2.81, -0.81, -0.5], "O230": [-1.8, -1.41, 1.9], "In28": [2.1, -1.96, -0.83], "Si174": [-1.54, 2.59, 0.59], "O83": [-1.29, -0.32, -2.83], "O196": [1.16, -1.47, -2.59], "O64": [-1.21, -2.84, -1.17], "O116": [-0.33, 2.91, 1.58], "Ga18": [-0.6, -2.01, -2.78], "O127": [3.77, -1.22, 0.09], "Si147": [2.82, 2.86, -0.83], "O212": [1.16, -3.85, -0.84], "Zn41": [2.24, 1.43, -3.19], "O76": [0.82, -2.05, 3.53], "O123": [-3.63, 1.85, -2.1], "O136": [3.82, -2.24, -2.2], "Si157": [4.82, -1.6, -1.07], "O176": [4.28, 2.99, -1.65], "O107": [-4.93, 2.43, 0.84], "O202": [-5.36, -0.29, -1.6], "In30": [-5.31, 1.64, -0.93]}}, {"charge": "+1", "net_spin_moment_mu_B": 1, "atoms": [{"atom": "S246", "bonds_angstrom": {"Si151": 2.181, "Zn53": 2.339, "In28": 2.539}, "bond_angles_degrees": [89.4, 91.5, 124.5], "iao_charge": -0.27}, {"atom": "O131", "bonds_angstrom": {"Si167": 1.636, "In28": 2.061}, "bond_angles_degrees": [131.5], "iao_charge": -0.77, "iao_charge_in_the_clean_stack": -0.91}, {"atom": "In28", "bonds_angstrom": {"O136": 2.054, "O131": 2.061, "O196": 2.096, "O212": 2.14, "S246": 2.539}, "iao_charge": 1.18, "iao_charge_in_the_clean_stack": 1.3}, {"atom": "O223", "bonds_angstrom": {"Si147": 1.618, "Zn41": 1.879}, "bond_angles_degrees": [106.6], "iao_charge": -1.09, "iao_charge_in_the_clean_stack": -1.01}, {"atom": "In37", "bonds_angstrom": {"O128": 2.04, "O70": 2.041, "O67": 2.081, "O130": 2.243}, "bond_angles_degrees": [79.5, 102.1, 102.8, 112.6, 114.6, 132.8], "iao_charge": 1.22, "iao_charge_in_the_clean_stack": 1.23}, {"atom": "O188", "bonds_angstrom": {"Ga9": 1.896, "Zn52": 2.156, "In25": 2.188}, "bond_angles_degrees": [83.6, 87.8, 150.1], "iao_charge": -0.92, "iao_charge_in_the_clean_stack": -0.84}], "new_bonds_angstrom": {"In26–O234": 2.49, "In28–O212": 2.14, "In28–S246": 2.54, "In37–O130": 2.24, "Zn52–O188": 2.16, "Zn53–S246": 2.34, "Si151–S246": 2.18}, "broken_bonds_angstrom": {"In28–O223": 3.19, "In37–O188": 2.63}, "largest_move_of_a_host_atom_angstrom": {"within 5 Å": 0.88, "beyond": 0.46}, "hirshfeld_spins": {"S246": 0.41, "O131": 0.32}, "hyperfine_couplings_MHz": [{"atom": "O131", "isotope": "O-17", "isotropic": -97.6, "principal_values": [-209.6, -42.3, -41.0]}, {"atom": "S246", "isotope": "S-33", "isotropic": 60.6, "principal_values": [11.7, 12.2, 157.9]}, {"atom": "O243", "isotope": "O-17", "isotropic": -19.8, "principal_values": [-38.5, -10.6, -10.5]}, {"atom": "Zn53", "isotope": "Zn-67", "isotropic": 17.9, "principal_values": [10.6, 14.7, 28.4]}], "localised_orbitals": [{"eV": -0.29, "spin": "down", "filling": 1.0, "share_on_the_near_atoms": 0.59, "largest_shares": {"S246": 0.3, "O127": 0.07, "O131": 0.07, "O78": 0.05}}, {"eV": 1.66, "spin": "down", "filling": 0.0, "share_on_the_near_atoms": 0.94, "largest_shares": {"S246": 0.38, "O131": 0.29, "Zn53": 0.07}}], "included_correction_for_periodic_images_eV": 0.06}, {"charge": "0", "net_spin_moment_mu_B": 0, "atoms": [{"atom": "S246", "bonds_angstrom": {"Si151": 2.111, "Zn53": 2.228, "In28": 2.444}, "bond_angles_degrees": [91.2, 99.5, 127.7], "iao_charge": -0.53}, {"atom": "In28", "bonds_angstrom": {"O131": 2.003, "O136": 2.082, "O196": 2.164, "O212": 2.178, "S246": 2.444}, "iao_charge": 1.15, "iao_charge_in_the_clean_stack": 1.3}, {"atom": "O223", "bonds_angstrom": {"Si147": 1.606, "Zn41": 1.866}, "bond_angles_degrees": [108.6], "iao_charge": -1.09, "iao_charge_in_the_clean_stack": -1.01}], "new_bonds_angstrom": {"In28–O212": 2.18, "In28–S246": 2.44, "Zn53–S246": 2.23, "Si151–S246": 2.11}, "broken_bonds_angstrom": {"In28–O223": 3.15}, "largest_move_of_a_host_atom_angstrom": {"within 5 Å": 0.8}, "localised_orbitals": [{"eV": 0.36, "spin": "both", "filling": 1.0, "share_on_the_near_atoms": 0.85, "largest_shares": {"S246": 0.43, "O131": 0.12}}, {"eV": 0.54, "spin": "both", "filling": 1.0, "share_on_the_near_atoms": 0.81, "largest_shares": {"S246": 0.33, "O131": 0.2, "O127": 0.06, "O243": 0.06}}], "included_correction_for_periodic_images_eV": 0.0}], "higher_forms_with_the_passivant": {"charge +2": {"r²SCAN": [{"eV_higher": 0.27, "net_spin_moment_mu_B": 0, "new_bonds_angstrom": {"Ga4–O225": 2.1, "Ga16–O68": 2.08, "Ga18–O188": 2.09, "In26–O234": 2.33, "In28–O212": 2.09, "In28–S246": 2.42, "In37–O130": 2.16, "In37–O214": 2.29, "In40–O224": 2.46, "Zn45–O140": 2.08, "Zn50–O196": 2.29, "Zn51–O103": 2.21, "Zn52–O188": 2.08, "Zn53–O223": 2.08, "Zn53–S246": 2.48, "Zn54–O108": 2.16, "O131–S246": 1.63, "Si151–S246": 2.42}, "broken_bonds_angstrom": {"Ga4–O79": 3.15, "In25–O203": 2.58, "In27–O225": 2.86, "In28–O131": 3.21, "In28–O223": 3.41, "In34–O103": 2.77, "In37–O188": 3.23, "Zn50–O114": 2.52, "Zn54–O61": 2.89, "Zn60–O68": 2.6}}, {"net_spin_moment_mu_B": 0, "new_bonds_angstrom": {"In26–O234": 2.33, "In28–O127": 2.09, "In28–O212": 2.21, "In28–S246": 2.41, "Zn52–O188": 2.2, "Zn53–O223": 2.14, "O131–Si151": 1.75, "O131–S246": 1.67, "Si167–S246": 2.32}, "broken_bonds_angstrom": {"In28–O131": 3.27, "In28–O223": 3.31, "In30–O127": 3.47, "In37–O188": 2.52, "O131–Si167": 3.76}}, {"eV_higher": 0.62, "net_spin_moment_mu_B": 0, "new_bonds_angstrom": {"Ga4–O225": 2.15, "Ga16–O68": 2.1, "In26–O234": 2.43, "In28–O212": 2.09, "In37–O130": 2.2, "In37–O214": 2.3, "In40–O224": 2.49, "Zn45–O140": 2.11, "Zn51–O103": 2.25, "Zn52–O188": 2.05, "Zn53–O223": 2.2, "Zn53–S246": 2.48, "Zn54–O108": 2.25, "O131–S246": 1.73, "Si151–S246": 2.28}, "broken_bonds_angstrom": {"Ga4–O79": 3.09, "In27–O225": 2.84, "In28–O223": 3.33, "In37–O188": 3.05, "Zn54–O61": 2.79, "Zn60–O68": 2.59}}]}, "charge +1": {"r²SCAN": [{"eV_higher": 0.16, "net_spin_moment_mu_B": 1, "new_bonds_angstrom": {"In26–O234": 2.48, "In28–O127": 2.27, "In28–S246": 2.57, "Zn53–S246": 2.27, "Si151–S246": 2.14}}]}}, "charges_tried_and_not_held_with_the_passivant": {"r²SCAN": {"+4": "a hole lay in the stack's own filled states, wholly or in part", "+3": "a hole lay in the stack's own filled states, wholly or in part"}}, "run_times": ["r²SCAN relaxation in our DFT code, 52 runs (244 to 245 atoms): 102 to 1,161 s each on 16 vCPUs (AMD EPYC, Intel Xeon, Intel Xeon 6975P-C).", "search of the defect's forms with the learned potential PET-MAD, 4 runs (244 to 245 atoms): 170 to 809 s each on 16 vCPUs (AMD EPYC).", "r²SCAN single point with a search for lower states in our DFT code, 7 runs (244 to 245 atoms): 126 to 567 s each on 16 vCPUs (AMD EPYC, Intel Xeon).", "r²SCAN rough single points on the proposed forms in our DFT code, 7 runs (244 to 245 atoms): 100 to 139 s each on 16 vCPUs (AMD EPYC, Intel Xeon).", "relaxations with a learned potential, and not DFT, 12 runs (244 to 245 atoms): 5 to 16 s each on one shared H100.", "HSE06 relaxation in our DFT code, 4 runs (244 to 245 atoms): 20 to 28 s each on one H200.", "HSE06 single point with a search for lower states in our DFT code, 4 runs (244 to 245 atoms): 34 to 73 s each on one H200.", "HSE06 relaxation in our DFT code, 3 runs (244 to 245 atoms): 17 to 65 s each on one H100.", "HISS single point with a search for lower states in our DFT code, 4 runs (244 to 245 atoms): 54 to 74 s each on one H200.", "TASK single point with a search for lower states in our DFT code, 4 runs (244 to 245 atoms): 119 to 332 s each on 16 vCPUs (AMD EPYC).", "HSE06 relaxation in our DFT code, 10 runs (245 atoms): 559 to 4,920 s each on 16 vCPUs (AMD EPYC, AMD EPYC 9755, Intel Xeon).", "HSE06 single point with a search for lower states in our DFT code, 5 runs (245 atoms): 672 to 1,680 s each on 32 vCPUs (AMD EPYC, AMD EPYC 9755, Intel Xeon).", "HSE06 single point with a search for lower states in our DFT code, 2 runs (245 atoms): 38 to 54 s each on one H100.", "HISS single point with a search for lower states in our DFT code, 7 runs (245 atoms): 51 to 69 s each on one H100.", "TASK single point with a search for lower states in our DFT code, 7 runs (245 atoms): 13 to 18 s each on one H100.", "r²SCAN relaxation in our DFT code (245 atoms): 16 s on one H100."]}